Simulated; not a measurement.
{"formula": "Ca2AuSb", "space_group": "P4/mmm", "property": "orbital make-up of the electronic states", "method": {"name": "r²SCAN+rVV10, with Löwdin's projections of the states", "program": "our DFT code", "known_error": "In our tests on 61 crystals, our DFT code and VASP agreed within 0.05 eV on a centre and 1 point on a share nine times in ten, but another choice of orbitals often changes a share by 10 to 60% of itself, and typically moves a centre by 0.1 eV, or by 0.3 for an early metal's d and 0.7 for a metal's p."}, "notes": ["Our DFT code projects the states on free atoms' orbitals, made orthogonal by Löwdin's method, and our own script averages over energy, so counts and shares are approximate.", "A shell's centre is the mean energy of the middle 80% of its filled states, over all its element's atoms, and its marks are the means around their 10% and 90% points. Its count includes its share of the bonds, so a formally empty shell has one too.", "Energies are from the Fermi level, and states are counted down to −12 eV, or −17 for Sb 5s and Sb 5p. A shell may have gaps between its marks, so its centre is a mean and needn't be a level. Weight in a distant band can pull a mark far out, and the centre too.", "Densities of states are of both spins, and are converged to about 5%, except beside narrow peaks and in dips. Those at the Fermi level are averaged over about 0.1 eV, so beside a steep edge they take in its tail.", "The rest of the states lies in shells that aren't named, such as most elements' outer s, or in no orbital, as between the atoms. Most metals' empty p shells aren't projected on, so their neighbours' counts and shares take in part of that weight.", "The empty d shell of Ca is projected on for the shares, and not for the counts.", "The d shell of Ca is wide enough to take in part of the neighbours' states, so its weight at the Fermi level can be too high.", "These states are calculated without spin–orbit coupling, which would split Au 5d and Sb 5p."], "values": {"filled_shells": {"Au 5d": {"electrons_per_atom": 9.9, "centre_eV": -4.44, "lower_mark_eV": -4.8, "upper_mark_eV": -3.9}, "Sb 5s": {"electrons_per_atom": 1.8, "centre_eV": -9.36, "lower_mark_eV": -9.9, "upper_mark_eV": -6.4}, "Sb 5p": {"electrons_per_atom": 4.6, "centre_eV": -2.39, "lower_mark_eV": -4.5, "upper_mark_eV": -0.8}}, "states_at_the_fermi_level_per_eV_per_atom": 0.27, "mean_states_per_eV_per_atom_in_ranges_from_the_fermi_level": {"−1.5 to 0 eV": 0.35, "−0.3 to 0 eV": 0.26, "0 to 0.3 eV": 0.29, "0 to 1.5 eV": 0.37}, "shares_at_the_fermi_level_percent": {"Sb 5p": 34, "Ca 3d": 32, "Au 5d": 2, "Sb 5s": 1, "the rest": 31}, "states_at_the_fermi_level_per_eV_per_atom_of_its_element": {"Ca 3d": 0.18, "Au 5d": 0.018, "Sb 5s": 0.013, "Sb 5p": 0.37}}, "structure": {"cell": {"a": 5.235, "c": 3.747}, "sites": [["Ca", "2e", 0, 0.5, 0.5], ["Au", "1a", 0, 0, 0], ["Sb", "1c", 0.5, 0.5, 0]], "relaxed_in": "r²SCAN+rVV10", "starting_structure": "a calculated one from the Alexandria database"}, "ground_state": {"method": "r²SCAN+rVV10", "program": "our DFT code", "energy_above_hull_meV_per_atom": 117, "magnetic_order": "none"}, "notes_on_the_results": {"notes": ["Within 1.5 eV of the Fermi level the density of states, per eV and atom and averaged over about 0.1 eV, is highest (0.53) at +0.75 eV. Within 1.5 eV of the Fermi level it is lowest (0.24) at −0.50 eV.", "The remaining notes are on the crystal's structure and ground state.", "The crystal's relaxation began in space group P4mm with 4 atoms in the primitive cell, and ended within 0.03 Å of the higher symmetry of space group P4/mmm.", "Another structure of this formula, one from our own calculations in space group P2_1/m, lies 116 meV per atom below the crystal."]}, "run_times": {"this_property": ["Our DFT code, r²SCAN+rVV10 single point with density of states, 2 runs (4 atoms, 490 k-points, 3,042-point k-mesh for the density of states): 60 to 62 s each on 4 vCPUs (Intel Xeon).", "Of these, the runs added for the analysis of the shells (methods run: r²SCAN+rVV10) used 4.0 vCPU-minutes.", "Of these, the runs added for the analysis of the Fermi level (methods run: r²SCAN+rVV10) used 4.1 vCPU-minutes.", "A calculation may also rest on runs that weren't added for it."]}}